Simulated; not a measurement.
{"property": "adsorption energy", "adsorbate": "MoCl5", "adsorbate_name": "molybdenum pentachloride", "adsorbate_formula": "Cl5Mo", "surface": "bare Pd(111)", "series": ["Adsorption of compounds of Mo on bare Pd(111), changing the ligands", "Adsorption of the compounds MCl5 on bare Pd(111), changing the central atom M", "Adsorption of MoCl5 on the close-packed faces of bare metals, changing the metal"], "definition": "The energy of the slab with one adsorbate, less those of the relaxed clean slab and the free adsorbate, so that a negative one means binding. It has no zero-point, thermal or spin–orbit term.", "method": "Plane-wave PAW DFT, with a dipole correction and Gaussian smearing of 0.2 eV, extrapolated to none. r²SCAN+rVV10 relaxed the slabs at a cutoff of 570 eV with a shifted 2×2 mesh, and their energies are single points with a shifted 3×3 mesh. rev-vdW-DF2 and vdW-DF2 each relaxed the lowest structure and its references again, with no search of its own (so a looser form may be lower in it) and with the slab scaled to its own lattice, at 510 eV (570 for vdW-DF2). The free adsorbate is in a box, at Γ with 0.01 eV of smearing. The DFT code's cutoffs are the middle of a smooth edge, and its single points have its search for lower electronic states. Its runs with the adsorbate are spin-polarised, with a free moment.", "slab": "The slab was cut from the bulk crystal, with 4 atomic layers. The lowest 2 are held at the bulk's places. Its cell has 64 Pd, and one adsorbate on one side, which is 0.95 per nm².", "search": "The learned potential PET-MAD with D3 and another learned potential proposed poses from 208 starts and 48 further moves. DFT took a few steps in 10 trials, and went on to relax 4. The search was for the whole molecule, and didn't look for its reactions, whose products may lie much lower. Starts were put in contact, so a barrier may lie between the gas and a structure here.", "known_errors": "Against 16 measured energies of NH₃ and small organic molecules on Cu, Ag, Au and Pt, r²SCAN+rVV10 failed our check. It missed them by 0.22 eV on average (31% of their mean), always binding too strongly, and changes between like cases by 0.22 eV (42%). The other methods' errors in the energies were 11% in rev-vdW-DF2, 34% in vdW-DF2 and 55% in RPBE (4 cases). None of those adsorbates had Cl or Mo. Against the RPA on its own structures, on Cu, Ru, Mo and TiN, r²SCAN+rVV10 bound molecules more strongly by 0.42 eV on average (44%, in 38 cases), and atoms and radicals by 0.45 eV (12%, in 17). rev-vdW-DF2 did so by 21% and 13%. In 70 random cases, two searches that were at least as thorough as this one differed by over 0.05 eV in five (by up to 1.2 eV, or about 50%), and in a sixth only one of them found a minimum with the molecule whole. So a lower structure is missed in a few per cent or more. In 25 cases, 1.3 to 2 times the area moved the energy by 0.02 eV on average (1%), and 0.19 at most. On ten metallic faces two more held layers moved CO's and O's energies by 0.06 eV on average (2%), and by 0.13 at most.", "notes": ["Relaxed again without the adsorbate, the slab ended magnetic, and 0.81 eV below its first state in r²SCAN+rVV10, and the energies count from that lower one."], "adsorption_energy_eV": {"r²SCAN+rVV10": -4.01, "rev-vdW-DF2": -3.33, "vdW-DF2": -2.17}, "agreement": "The 3 functionals agree on the sign. They span 1.84 eV, or 46% of r²SCAN+rVV10's value.", "log10_of_the_desorption_rate_per_s": {"about": "Only an estimate, which takes the binding energy for the barrier. Its prefactor of 1e16 per second is assumed, and could be off by two or three powers of ten. Each 0.1 eV of error in the energy is about another, and r²SCAN+rVV10 mostly binds too strongly, so the true rate is probably higher, and may lie outside the range. A reaction may come first.", "150 °C": {"r²SCAN+rVV10": -32, "range_over_the_functionals": [-32, -10]}, "300 °C": {"r²SCAN+rVV10": -19, "range_over_the_functionals": [-19, -3]}}, "in_r²SCAN+rVV10": {"geometry": {"about": "A bond here is a distance within 0.4 Å of the sum of two covalent radii, or 0.3 Å with H.", "binding": "Its Mo is bonded to 3 Pd of the surface; 2 of its Cl are each bonded to 1 Pd of the surface; 2 of its Cl are each bonded to 2 Pd of the surface.", "bonds_to_the_surface": {"adsorbate Mo (which had bonds to 5 Cl) to surface Pd": {"ang": [2.68, 2.69, 2.69], "bond_index_ICOBI": [0.39, 0.38, 0.36]}, "adsorbate Cl (which had bonds to 1 Mo) to surface Pd": {"ang": [2.38, 2.43, 2.56, 2.59, 2.6, 2.63], "bond_index_ICOBI": [0.28, 0.21, 0.18, 0.17, 0.13, 0.12]}}, "height_of_its_lowest_Cl_over_the_outermost_Pd_ang": 2.12, "its_most_changed_bonds_free_and_adsorbed_ang": {"Mo–Cl": [[2.222, 2.47], [2.235, 2.481], [2.306, 2.463], [2.307, 2.455]]}, "largest_move_in_the_slab_but_for_H_ang": {"Pd": 0.07}, "shortest_distance_to_its_periodic_images_ang": 6.06}, "parts_of_the_energy_eV": {"straining_the_slab": 0.08, "straining_the_adsorbate": 2.05, "between_its_periodic_images_without_the_slab": 0.0, "joining_the_two_in_those_shapes": -6.14}, "rVV10's_term_within_the_whole_eV": -0.94, "bader_charges_e": {"net_on_the_adsorbate's_atoms": -0.66, "at_its_closest_bonds_before_and_after": {"adsorbate Mo (which had bonds to 5 Cl)": [2.08, 1.68], "adsorbate Cl (which had bonds to 1 Mo)": [-0.46, -0.46], "surface Pd": [-0.04, 0.01]}}, "dipole_of_the_free_adsorbate_debye": 0.6, "work_function_clean_and_covered_eV": [5.27, 5.91], "d_band_centre_of_the_clean_site_from_the_fermi_level_eV": {"Pd": -1.82}, "moments_muB": {"free_adsorbate": 1.0, "clean_slab": -25.04, "slab_with_the_adsorbate": 23.29, "of_which_on_the_adsorbate_by_hirshfeld": -1.52, "largest_on_an_atom_of_the_slab": {"Pd": 0.47}}, "vibrations": {"about": "Harmonic and unscaled. The slab is fixed but for atoms bonded to the adsorbate (unless 6.5 or more times as heavy as their partner), so some modes are partly the slab's. The zero-point change is with all of it fixed. The adsorbed list has only modes with over 12% of their kinetic energy on the adsorbate. Modes against the surface are rough, and those under 100 cm⁻¹ aren't listed.", "free_per_cm": [442, 415, 394, 383, 321, 184, 177, 175, 147, 123], "adsorbed_per_cm": [369, 266, 251, 243, 241, 219, 197, 188, 182, 166, 166, 152, 147, 141, 139, 135, 130, 125, 115, 108, 107, 103, 101], "change_of_zero_point_energy_on_adsorption_eV": 0.0}, "other_relaxed_structures": [{"binding": "Its Mo is bonded to 3 Pd of the surface; 1 of its Cl is bonded to 1 Pd of the surface; 3 of its Cl are each bonded to 2 Pd of the surface.", "closest_bonds": ["adsorbate Mo (which had bonds to 5 Cl) to surface Pd, 2.61 Å", "adsorbate Mo (which had bonds to 5 Cl) to surface Pd, 2.72 Å"], "energy_from_the_same_zero_eV": -3.96}], "structure": {"about": "In Å, from the slab's nearest atom, with z along the outward normal.", "cell_ang": [[11.004, 0.0, 0.0], [-5.502, 9.529, 0.0], [0.0, 0.0, 28.0]], "adsorbate": ["Mo 2.79 1.60 2.07", "Cl 2.79 1.58 4.38", "Cl 4.94 2.79 2.19", "Cl 0.65 0.41 2.26", "Cl 1.71 3.83 2.08", "Cl 4.12 -0.49 2.06"], "nearest_atoms_of_the_slab": ["Pd 0.00 0.00 0.00", "Pd 4.17 2.41 -0.09", "Pd 2.77 4.81 -0.03", "Pd 5.56 0.00 -0.04", "Pd 2.74 0.01 -0.09", "Pd 1.38 2.37 -0.08", "Pd 4.13 -2.40 -0.06", "Pd -0.01 4.78 -0.06", "Pd 6.93 2.40 -0.07", "Pd 5.55 4.80 -0.07", "Pd -1.38 2.40 -0.08", "Pd 1.39 -2.40 -0.09"]}}, "as_the_other_functionals_relaxed_it": {"rev-vdW-DF2": {"lattice_longer_by_percent": 0.6, "bond_from_its_Mo_to_Pd_ang": 2.66}, "vdW-DF2": {"lattice_longer_by_percent": 5.1, "binding": "Its Mo is bonded to 1 Pd of the surface; 4 of its Cl are each bonded to 1 Pd of the surface.", "bond_from_its_Mo_to_Pd_ang": 2.58}}, "orbital_levels_from_the_vacuum_eV": {"about": "An empty level within 1.2 eV of the vacuum is left out.", "r²SCAN+rVV10": {"free_adsorbate": {"highest_filled": -6.44, "lowest_empty": -5.95}}}, "runs_below": "They are those on the slab with its adsorbate, and any that ran out of memory. The references' had like inputs, and are left out with their warnings. The first steps were stopped after six on purpose, which the DFT code can call a failure.", "run_times": ["relaxations with a learned potential, and not DFT (70 atoms): 26 s on one shared H100.", "search for poses with the learned potential PET-MAD-S 1.6.0 and D3 (70 atoms): 471 s on 16 vCPUs (Intel Xeon).", "r²SCAN+rVV10 first steps from several poses in the DFT code, 3 runs (70 atoms): 966 to 2,379 s each on 8 vCPUs (AMD EPYC).", "r²SCAN+rVV10 relaxation, 2 runs (70 atoms): 942 to 1,000 s each on 8 vCPUs (Intel Xeon).", "run in the DFT code that needed more memory, 2 runs: 108 to 773 s each on 8 vCPUs (AMD EPYC, Intel Xeon).", "r²SCAN+rVV10 forces at displaced structures, for vibrations, in the DFT code (70 atoms): 5,492 s on 16 vCPUs (AMD EPYC).", "r²SCAN+rVV10 single point, 3 runs (70 atoms): 474 to 1,321 s each on 16 vCPUs (AMD EPYC, Intel Xeon).", "rev-vdW-DF2 relaxation (70 atoms): 399 s on 8 vCPUs (Intel Xeon).", "rev-vdW-DF2 single point (70 atoms): 255 s on 16 vCPUs (AMD EPYC).", "vdW-DF2 relaxation (70 atoms): 746 s on 16 vCPUs (Intel Xeon).", "vdW-DF2 single point (70 atoms): 403 s on 16 vCPUs (AMD EPYC)."]}